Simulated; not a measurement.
{"formula": "Cs4USe5", "space_group": "I4", "property": "refractive index and optical absorption", "method": {"name": "r²SCAN+rVV10 by independent particles, moved to HSE06's gap, without excitons, local fields, phonons or spin–orbit coupling", "program": "dft", "known_error": "In our tests on 54 crystals with direct gaps over 1.2 eV, it missed the refractive index measured below the gap by 3% on average, while Abbe numbers were about a quarter too high, and absorption near the edge was often only half the measured."}, "notes": ["The onsets share the error of HSE06's gap. In our three tests on gaps that end in an empty f level, HSE06 without spin–orbit coupling lay 0 to 1.1 eV above the measured optical gap.", "Coordinates of k are in the reciprocal axes of the conventional cell.", "The remaining notes are on the crystal's structure and ground state.", "With spin–orbit coupling a gap in r²SCAN+rVV10 is usually too narrow, so it needn't be nearer the real one than the gap without."], "caution": "Some of these results are doubtful; see the notes after them.", "values": {"refractive_index_at_long_wavelengths": 2.17, "electronic_permittivity": 4.71, "refractive_index_at_589_nm": 2.63, "refractive_index_at_589_nm_by_polarisation": {"across c": 2.77, "along c": 2.37}, "birefringence_at_long_wavelengths": 0.144, "birefringence_at_589_nm": 0.396, "abbe_number": null, "onset_of_direct_absorption_at_1_per_μm_eV": 2.02, "onset_above_band_gap_eV": 0.26, "onset_of_direct_absorption_at_10_per_μm_eV": 2.09, "direct_absorption_at_589_nm_per_μm": 12, "efficiency_of_an_ideal_solar_cell_0.5_μm_thick_by_direct_absorption_percent": 15.8}, "structure": {"cell": {"a": 10.685, "c": 6.951}, "sites": [["Cs", "8c", 0.0788, 0.3116, 0], ["U", "2a", 0, 0, 0.468], ["Se", "2a", 0, 0, 0.0905], ["Se", "8c", 0.0886, 0.2304, 0.5026]], "relaxed_in": "r²SCAN+rVV10", "starting_structure": "a calculated one from the Open Quantum Materials Database"}, "ground_state": {"method": "r²SCAN+rVV10", "program": "dft", "energy_above_hull_meV_per_atom": 76, "magnetic_order": "none"}, "notes_on_the_results": {"notes": ["Every transition is moved up by 1.00 eV, which makes the least direct gap 1.87 eV, as in HSE06. The band gap in HSE06 is 1.76 eV, and without phonons nothing is absorbed between the two.", "The transition across r²SCAN+rVV10's least direct gap, at the zone-boundary point k = (1, 0, 0), is forbidden or nearly so: its Kane energy 2|p|²/m is under 0.01 eV. The first transition at that point whose mean Kane energy is 1 eV or more lies 2.96 eV higher.", "The polarisations' onsets lie close together: their spread, from where one reaches 1 per μm to where all do, is 0.04 eV.", "Up to 9 eV, the mean ε₂, smoothed by 0.1 eV, has 5 peaks, of which the lowest in energy and the most prominent are 1.5 at 2.1 eV, 5.6 at 2.8 eV, 5.3 at 5.2 eV and 4.8 at 7.4 eV.", "Light of 589 nm lies above the direct gap, so the index there is the real part of a complex one, which we haven't tested and which can change fast with the wavelength. The mean index rises by 0.3498 from 656 to 486 nm, for an Abbe number of 4.6, which doesn't count, since the crystal absorbs at or near those wavelengths.", "Sunlight (AM1.5G) offers 20.8 mA/cm² above the band gap of 1.76 eV, of which a film 500 nm thick on a mirror, with no reflection at its front, absorbs 11.9 by direct transitions. With only the radiative loss of a perfect absorber with that gap, a film's efficiency would be 15.8%. That is as uncertain as the absorption near the edge.", "The shift exceeds the gap that it corrects, so the strength of the absorption near the edge is uncertain. With an empty 5f shell, the real absorption can begin far under HSE06's gap. UO₃'s begins about 1 eV under it (Wei et al., Chem. Sci. 16, 6744, 2025), and uranyl salts absorb from 2.5 eV (Skrodzki et al., Sci. Rep. 8, 11629, 2018), though our HSE06 gives UO₂F₂ a gap of 5.0 eV. If p, d or f levels of uranium form a band edge, spin–orbit coupling mixes them, which can brighten a weak or forbidden transition, though not one that parity forbids. r²SCAN+rVV10 misplaces the f levels of uranium, so the transitions from or to them are unreliable.", "Spin–orbit coupling, which is left out, narrows the least direct gap by 0.39 eV, and may move the onsets by as much. A solar cell's efficiency could be far from this one.", "The remaining notes are on the crystal's structure and ground state.", "Another structure of this formula, one built by analogy with a form of K₄UO₅, in space group P-1, lies 54 meV per atom below the crystal.", "At its size, the gap in r²SCAN+rVV10 is typically 20 to 40% too narrow, by our tests, and can be under half the real one."]}, "run_times": {"this_property": ["HSE06 single point with band energies, 2 runs (10 atoms, 45 k-points): 4.9 min (bands at 1 k-point) and 8.7 min (bands at 4 k-points) on 16 vCPUs (Intel Xeon).", "r²SCAN+rVV10 single point with independent-particle optics (10 atoms, 96 k-points, 48-point k-mesh for the optics, 144 bands, k·p interpolation between the k-points): 2.0 min on 4 vCPUs (Intel Xeon).", "r²SCAN+rVV10 single point with independent-particle optics (10 atoms, 96 k-points, 1 k-point for the optics, 30 empty bands): 2.2 min on 4 vCPUs (Intel Xeon).", "Together these used 3.9 vCPU-hours."]}}